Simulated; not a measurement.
{"formula": "Gd2Si2O7", "space_group": "Pnma", "property": "core-level shift in X-ray photoemission", "of": {"line": "Si 2p", "reference": "silicon, in space group 227"}, "method": {"name": "r²SCAN without spin–orbit coupling, with a core electron taken out of one atom in a supercell of 88 atoms, and the valence electrons relaxed (ΔSCF). Our own script subtracts the reference crystal's result", "program": "VASP 6.6.1, with our DFT code and pydefect 0.10.1 for a charged supercell's images", "known_error": "Our only tests on magnets were ten lines of Fe, Co, Ni, NiO, Co₃Sn₂S₂, CuBi₂O₄ and VN (to which r²SCAN gives moments), of which divalent Cu's lay 1.5 eV below the measured one, and the others from 0.7 below to 0.4 above, while in ionic oxides without moments most lines were about 1 eV too high."}, "notes": ["The spins were started in the crystal's antiferromagnetic order. The reference, silicon, is calculated with no moments allowed, so any shift includes what the moments themselves do.", "Where Si is bonded to oxygen or fluorine, as here, its line is less sure than usual. In our tests on oxides, a second code's shifts differed from VASP's by 0.3 to 0.5 eV.", "Counted from the valence band's top, as the known error's measurements of such crystals are too, a shift tells as much of that top as of the atom's charge. Counted from the Fermi level, as most spectra are, the line would lie higher by up to that top's real distance from the conduction band. The top is r²SCAN's, whose error differs between kinds of state, so a small shift between two crystals with unlike tops may be the functional's.", "The f states of Gd are treated as ordinary bands, without spin–orbit coupling or a correction for their correlation. If they lie at the valence band's top, the energy, which is counted from there, is less sure than usual.", "The reference is counted from its valence band's top, so the shift is higher than it would be from its Fermi level, by up to its gap. The reference's hole is corrected for its periodic images, and that is subtracted with it.", "The sites of Si are numbered as the structure lists them, and a value without a site is the mean over its atoms.", "A positive shift is a higher binding energy than the reference's. The initial-state part is from the level's depth in the ground state, and the screening part is positive where the hole is screened less well than in the reference. Satellites, vibrations and surfaces are left out.", "The level's depth is from the crystal's own cell, and the screening part from two runs of the supercell with the same settings, with the hole and without. There the hole's atom is a species of its own, and the others may have softer PAW files.", "The reference was calculated at its measured structure.", "The remaining notes are on the crystal's structure and ground state.", "The gap in r²SCAN is typically 20 to 30% too narrow, by our tests.", "r²SCAN can choose the wrong magnetic order, or give one to a crystal that really has none."], "caution": "The crystal's structure or ground state is in some doubt; see the notes after the results.", "structure": {"cell": {"a": 13.864, "b": 8.29, "c": 5.066}, "sites": [["Gd", "8d", 0.1255, 0.0082, 0.1617], ["Si", "4c", 0.18, 0.25, 0.6233], ["Si", "4c", 0.461, 0.25, 0.1237], ["O", "4c", 0.0796, 0.25, 0.442], ["O", "4c", 0.1546, 0.25, 0.9328], ["O", "4c", 0.4011, 0.25, 0.8503], ["O", "8d", 0.0471, 0.584, 0.7891], ["O", "8d", 0.2317, 0.0883, 0.5162]], "relaxed_in": "r²SCAN", "starting_structure": "a measured one from the Crystallography Open Database"}, "values": {"binding_energy_from_the_valence_band_top_eV": 99.16, "binding_energy_shift_eV": 0.37, "initial_state_part_eV": -1.73, "screening_part_eV": 2.1, "binding_energy_from_the_valence_band_top_by_site_eV": {"Si1": 99.1, "Si2": 99.22}, "binding_energy_shift_by_site_eV": {"Si1": 0.31, "Si2": 0.43}, "initial_state_part_by_site_eV": {"Si1": -1.79, "Si2": -1.67}, "screening_part_by_site_eV": {"Si1": 2.1, "Si2": 2.1}, "counted_from": "the valence band's top", "reference_counted_from": "the valence band's top"}, "ground_state": {"method": "r²SCAN", "program": "our DFT code", "energy_above_hull_meV_per_atom": 0, "magnetic_order": "antiferromagnetic", "kind_of_order_is_decided_in_this_method": false}, "notes_on_the_results": {"notes": ["The hole leaves the supercell charged. The screening part includes a correction of +0.52 eV for its periodic images, with the electrons' permittivity of 3.5 that our DFT code gives in PBEsol.", "The remaining notes are on the crystal's structure and ground state.", "The crystal's relaxation began in space group Pna2_1 with 44 atoms in the primitive cell, and ended within 0.03 Å of the higher symmetry of space group Pnma.", "The magnetic order is undecided, since the lowest states are too close to rank with confidence."]}, "run_times": {"this_property": ["Our DFT code, PBEsol DFPT permittivity and Born charges with their ground state (44 atoms, 24 k-points, spin-polarised): 12 min on 16 vCPUs (AMD EPYC).", "pydefect, image-charge correction, 2 runs: 1 to 2 s each on 4 vCPUs (AMD EPYC).", "Our DFT code, r²SCAN DFPT permittivity and Born charges with their ground state (2 atoms, 9×9×9 k-mesh, further k-points of its own for the field's response): 3 s on 4 vCPUs (AMD EPYC).", "Its runs, timed or not, include those on its reference."]}}